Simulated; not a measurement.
{"material": "amorphous SiO₂/largely crystalline HfO₂ with an oxide layer of 50% Ga and 50% Sc", "family": "dipole layers between amorphous silica and largely crystalline hafnia", "design": {"dopant": "Ga", "codopant": "Sc", "share": 50}, "added_cations_1e14_per_cm2": {"Ga": 3.63, "Sc": 3.63}, "method": "Learned potentials made this structure. NEP89 quenched the two films, and PET-MAD relaxed them, and then, with every mass set to 25 u, melted the middle of the stack at 5000 K, held it at 3200 K for 4.5 ps, cooled it to 1400 K in 9 ps and then to 100 K, and relaxed it. r²SCAN at 500 eV (PAW, Γ point, dipole correction) then relaxed it for up to 12 steps, towards 0.12 eV/Å. Atoms tagged 0 stayed where the potentials put them, and those tagged 2 moved as one body. The undoped stacks' and crystalline oxides' values were calculated beforehand in the DFT code, with the same PAW files. A threshold shift is the vacuum step of a blank, which is the same stack with a layer of HfO₂, less this stack's.", "check_against_measurements": "This method missed its check: for six elements, differences between mean shifts were 0.32 V off, where 0.25 was allowed and predicting no change gives 0.44. That supports a large change's direction, and not its size. The other quantities are unchecked. No measured shift was compared for Ga. Measured with Sc alone, in other stacks: −0.05 V for a whole film of its oxide, with fixed charge taken out (Adachi et al., ECS Transactions 11(4), 157, 2007).", "limits": "There is no silicon channel, gate metal or fixed charge, and the layer was put at the interface by hand. The potentials have no explicit long-range electrostatics. PET-MAD's energies favour large dipoles more than r²SCAN's do, so it probably exaggerates differences between layers. The slab's free faces can set its gap. The melt's height is fixed by an assumed volume for each oxide, which the added thickness mostly repeats.", "note": "This is one small glass. Its step scatters from glass to glass by 0.6 to 1.2 V, depending on the layer, so only the mean of many is a prediction. A state's shares are as the DFT code divides it among the atoms, and another division would give other shares.", "zero_of_the_shifts": "The blank only adds HfO₂ to HfO₂, which should shift nothing, yet its vacuum step lies 0.26 ± 0.05 V from that of the stack with no layer, for an unknown cause. So the zero of these shifts is unsure by about that much, and those from the blank were mostly more negative than the measured ones. This layer's mean shift is negative from the blank and positive from the stack with no layer, so the calculation doesn't show which way it moves a threshold.", "threshold_shift_of_all_cells_V": {"mean": -0.052, "standard_error": 0.061, "cells": 126, "mean_from_the_stack_with_no_layer": 0.207}, "r2SCAN": {"vacuum_step_hafnia_less_silica_eV": -2.351, "slab_gap_eV": 3.789, "highest_filled_state_shares": {"Si": 0.04, "O": 0.96, "Hf": 0.0, "Ga": 0.01, "Sc": 0.0}, "lowest_empty_state_shares": {"Si": 0.01, "O": 0.47, "Hf": 0.28, "Ga": 0.2, "Sc": 0.04}, "threshold_shift_V": 0.486, "largest_force_left_eV_per_angstrom": 0.088, "dopants": {"Ga": {"effective_coordination_number": 4.36, "oxygen_bond_angstrom": 1.879, "share_of_its_oxygens_on_Si": 0.5, "share_of_its_oxygens_on_Hf": 0.67}, "Sc": {"effective_coordination_number": 5.11, "oxygen_bond_angstrom": 2.084, "share_of_its_oxygens_on_Si": 0.33, "share_of_its_oxygens_on_Hf": 0.81}}, "Si_O_Si_bridges": 40, "oxygens_on_one_Si": 16, "O_O_bonds": 0}, "structure_from_the_learned_potentials": {"cell_angstrom": [10.5, 10.5, 29.0], "elements": "Si O O O O Si O Si O O O O O O O O Si O O O O Si Si O Si Si Si Si O O O O O O O O O Si O O O Si Si O O O Si O Si Si Si Si O O Si O O O O O O O Si Si O O Si Si O Si O O O O O O O Hf O O O O O O Hf Hf Hf Hf Hf Hf Hf O O Hf Hf Hf Hf Hf Hf Hf Hf Hf Hf O O O O O Hf O O O Hf O O Hf O O O O O O O O O O O O O Hf O O Hf O O O O O Hf O O O O O O O Ga O Sc O Sc O O O Ga Sc O O Sc O Ga O O Ga", "tags": "00000110011001011111111110001000100000011011111001110100100101001111111022111212111212111222212111111221221221112122111222122212221122221112211211111111111111111111", "positions_angstrom": [[9.438, 1.567, 7.569], [3.667, 6.087, 7.728], [10.252, 8.343, 5.948], [7.912, 2.169, 7.722], [0.241, 3.894, 8.85], [0.961, 9.386, 10.93], [7.993, 8.711, 13.306], [0.986, 3.529, 7.476], [6.335, 0.138, 7.483], [7.078, 0.833, 14.539], [4.65, 3.392, 14.061], [3.45, 8.221, 9.252], [4.907, 9.695, 5.591], [0.412, 2.387, 11.479], [9.073, 8.654, 8.448], [3.966, 5.713, 15.146], [2.582, 6.51, 15.396], [5.967, 7.637, 12.051], [0.313, 8.051, 10.336], [4.107, 1.032, 14.967], [2.499, 2.294, 13.163], [5.584, 6.225, 11.397], [9.082, 7.915, 14.193], [1.958, 3.486, 19.834], [9.867, 4.816, 9.847], [6.342, 1.71, 7.838], [2.511, 9.424, 8.661], [1.383, 8.343, 6.152], [0.014, 8.776, 14.076], [2.467, 2.821, 7.599], [5.47, 8.047, 7.532], [5.261, 2.635, 7.022], [9.271, 0.408, 16.34], [9.355, 0.16, 6.788], [1.267, 4.969, 6.802], [10.402, 2.577, 6.713], [9.43, 6.233, 9.188], [3.481, 10.419, 6.003], [10.253, 1.352, 8.963], [1.885, 10.208, 9.886], [5.152, 6.435, 9.836], [2.72, 5.62, 6.482], [7.18, 8.683, 11.879], [0.155, 1.383, 13.962], [5.886, 1.812, 9.385], [8.204, 8.05, 10.791], [0.89, 2.463, 13.042], [7.583, 8.795, 6.203], [6.082, 9.27, 6.668], [4.941, 5.024, 14.065], [3.381, 2.4, 14.534], [9.358, 7.735, 9.714], [2.229, 6.995, 5.718], [8.441, 1.562, 10.918], [9.071, 9.065, 6.859], [2.196, 9.582, 5.433], [8.436, 3.806, 12.88], [1.453, 8.596, 7.758], [3.56, 4.339, 5.815], [6.84, 5.238, 11.359], [3.37, 10.364, 7.644], [10.288, 10.401, 11.287], [4.518, 7.212, 8.54], [3.714, 2.834, 6.502], [6.506, 5.095, 14.569], [2.03, 7.003, 13.937], [7.573, 3.81, 11.484], [1.605, 8.518, 13.644], [0.101, 5.233, 11.217], [9.971, 1.352, 10.601], [4.617, 5.567, 12.559], [3.457, 1.497, 5.572], [0.342, 9.974, 21.54], [3.847, 2.2, 21.749], [9.426, 6.416, 13.83], [6.961, 6.347, 18.137], [5.691, 8.862, 19.806], [7.345, 0.728, 23.129], [2.888, 7.829, 16.282], [7.341, 9.973, 21.542], [1.743, 5.852, 19.18], [5.631, 3.896, 19.762], [4.168, 6.527, 18.547], [5.593, 7.134, 23.56], [7.64, 4.887, 19.491], [3.845, 0.726, 23.128], [8.959, 7.334, 17.693], [8.947, 2.002, 17.47], [6.949, 2.684, 14.256], [2.093, 8.565, 22.025], [9.094, 3.318, 22.045], [9.092, 4.692, 23.514], [2.095, 1.878, 23.564], [0.319, 9.878, 19.414], [5.594, 8.564, 22.025], [2.193, 2.232, 17.745], [3.578, 9.997, 16.14], [5.616, 2.476, 18.06], [5.544, 7.925, 17.997], [3.833, 10.473, 19.515], [7.414, 10.258, 19.422], [7.343, 5.984, 23.139], [3.843, 5.985, 23.139], [7.504, 8.867, 17.91], [9.093, 7.133, 23.56], [5.592, 9.939, 23.492], [9.283, 0.802, 19.12], [2.091, 4.692, 23.514], [5.595, 3.316, 22.046], [1.976, 0.821, 19.348], [2.263, 9.646, 14.574], [1.728, 0.418, 16.779], [0.343, 5.984, 23.138], [3.741, 9.1, 18.108], [3.842, 4.724, 21.56], [0.344, 0.728, 23.128], [4.061, 1.087, 17.669], [8.537, 3.935, 10.179], [2.389, 2.913, 15.734], [0.342, 4.726, 21.558], [5.593, 4.692, 23.513], [7.344, 4.726, 21.559], [9.225, 3.619, 19.961], [0.344, 2.202, 21.749], [9.096, 9.937, 23.493], [2.092, 7.134, 23.558], [8.6, 8.19, 15.722], [3.844, 7.448, 21.743], [0.343, 7.447, 21.741], [9.094, 8.563, 22.025], [9.37, 6.022, 19.232], [7.574, 3.555, 18.016], [2.096, 3.316, 22.045], [9.095, 1.876, 23.567], [7.343, 7.447, 21.742], [7.346, 2.202, 21.75], [0.244, 8.388, 17.94], [5.639, 1.004, 19.691], [3.567, 4.838, 19.441], [5.596, 1.877, 23.567], [2.095, 9.939, 23.493], [3.797, 3.552, 17.96], [9.058, 8.885, 19.951], [3.839, 9.973, 21.54], [0.54, 3.944, 13.762], [6.478, 10.055, 11.514], [7.466, 4.589, 16.222], [7.085, 0.952, 17.632], [7.367, 10.01, 15.975], [5.486, 9.086, 16.256], [0.143, 4.287, 15.795], [2.031, 8.774, 19.937], [0.263, 3.03, 17.46], [1.453, 5.702, 16.208], [0.308, 4.744, 19.667], [0.419, 0.062, 15.289], [9.032, 5.596, 16.538], [8.629, 3.163, 15.568], [2.212, 7.554, 18.25], [1.897, 8.915, 12.138], [6.673, 1.185, 10.858], [6.461, 2.693, 12.032], [6.091, 3.12, 16.165], [9.864, 5.012, 12.814]]}, "structure_after_r2SCAN": {"cell_angstrom": [10.5, 10.5, 29.0], "elements": "Si O O O O Si O Si O O O O O O O O Si O O O O Si Si O Si Si Si Si O O O O O O O O O Si O O O Si Si O O O Si O Si Si Si Si O O Si O O O O O O O Si Si O O Si Si O Si O O O O O O O Hf O O O O O O Hf Hf Hf Hf Hf Hf Hf O O Hf Hf Hf Hf Hf Hf Hf Hf Hf Hf O O O O O Hf O O O Hf O O Hf O O O O O O O O O O O O O Hf O O Hf O O O O O Hf O O O O O O O Ga O Sc O Sc O O O Ga Sc O O Sc O Ga O O Ga", "tags": "00000110011001011111111110001000100000011011111001110100100101001111111022111212111212111222212111111221221221112122111222122212221122221112211211111111111111111111", "positions_angstrom": [[9.438, 1.567, 7.569], [3.667, 6.087, 7.728], [10.252, 8.343, 5.948], [7.912, 2.169, 7.722], [0.241, 3.894, 8.85], [0.971, 9.404, 10.915], [8.051, 8.597, 13.307], [0.986, 3.529, 7.476], [6.335, 0.138, 7.483], [7.173, 0.966, 14.528], [4.757, 3.466, 13.967], [3.45, 8.221, 9.252], [4.907, 9.695, 5.591], [0.432, 2.415, 11.473], [9.073, 8.654, 8.448], [3.98, 5.724, 15.166], [2.628, 6.578, 15.412], [5.963, 7.691, 12.036], [0.316, 8.065, 10.342], [4.223, 1.059, 14.8], [2.568, 2.38, 13.07], [5.579, 6.277, 11.389], [9.168, 7.903, 14.229], [1.988, 3.815, 19.922], [9.874, 4.824, 9.835], [6.342, 1.71, 7.838], [2.511, 9.424, 8.661], [1.383, 8.343, 6.152], [0.079, 8.765, 14.034], [2.467, 2.821, 7.599], [5.47, 8.047, 7.532], [5.261, 2.635, 7.022], [9.33, 0.556, 16.32], [9.355, 0.16, 6.788], [1.267, 4.969, 6.802], [10.402, 2.577, 6.713], [9.43, 6.233, 9.188], [3.481, 10.419, 6.003], [10.253, 1.352, 8.963], [1.891, 10.228, 9.874], [5.166, 6.448, 9.83], [2.72, 5.62, 6.482], [7.223, 8.685, 11.886], [0.279, 1.384, 13.942], [5.9, 1.807, 9.389], [8.216, 8.035, 10.786], [0.948, 2.505, 13.022], [7.583, 8.795, 6.203], [6.082, 9.27, 6.668], [4.961, 5.116, 14.043], [3.51, 2.441, 14.394], [9.37, 7.736, 9.706], [2.229, 6.995, 5.718], [8.474, 1.597, 10.929], [9.071, 9.065, 6.859], [2.196, 9.582, 5.433], [8.436, 3.879, 12.868], [1.453, 8.596, 7.758], [3.56, 4.339, 5.815], [6.841, 5.296, 11.385], [3.37, 10.364, 7.644], [10.31, 10.42, 11.302], [4.518, 7.212, 8.54], [3.714, 2.834, 6.502], [6.519, 5.242, 14.546], [2.116, 7.048, 13.933], [7.57, 3.868, 11.466], [1.679, 8.551, 13.613], [0.113, 5.261, 11.203], [9.995, 1.366, 10.602], [4.594, 5.654, 12.554], [3.457, 1.497, 5.572], [0.392, 10.313, 21.548], [3.897, 2.539, 21.756], [9.543, 6.357, 13.999], [7.008, 6.607, 18.23], [5.735, 9.137, 19.811], [7.396, 1.067, 23.137], [2.972, 7.901, 16.288], [7.391, 10.313, 21.55], [1.802, 6.128, 19.168], [5.676, 4.153, 19.775], [4.225, 6.759, 18.601], [5.643, 7.474, 23.568], [7.68, 5.093, 19.478], [3.895, 1.065, 23.135], [8.987, 7.566, 17.743], [8.984, 2.183, 17.372], [6.968, 2.796, 14.202], [2.144, 8.904, 22.032], [9.144, 3.657, 22.052], [9.142, 5.031, 23.521], [2.145, 2.217, 23.572], [0.36, 10.162, 19.412], [5.644, 8.904, 22.032], [2.248, 2.405, 17.531], [3.663, 10.111, 16.06], [5.635, 2.675, 18.041], [5.589, 8.141, 18.033], [3.838, 10.713, 19.466], [7.455, 10.518, 19.402], [7.393, 6.324, 23.147], [3.893, 6.324, 23.146], [7.563, 9.093, 17.919], [9.143, 7.473, 23.567], [5.642, 10.278, 23.499], [9.328, 1.06, 19.074], [2.142, 5.031, 23.521], [5.645, 3.656, 22.053], [2.0, 1.091, 19.234], [2.322, 9.679, 14.546], [1.827, 0.546, 16.668], [0.393, 6.323, 23.145], [3.79, 9.312, 18.075], [3.892, 5.064, 21.567], [0.395, 1.067, 23.135], [4.128, 1.258, 17.58], [8.528, 3.97, 10.168], [2.627, 2.986, 15.635], [0.393, 5.065, 21.566], [5.643, 5.032, 23.521], [7.394, 5.066, 21.566], [9.287, 3.902, 19.967], [0.394, 2.542, 21.757], [9.147, 10.276, 23.5], [2.142, 7.473, 23.566], [8.715, 8.318, 15.739], [3.894, 7.787, 21.75], [0.393, 7.787, 21.749], [9.144, 8.903, 22.032], [9.426, 6.286, 19.259], [7.593, 3.733, 18.017], [2.146, 3.656, 22.052], [9.145, 2.216, 23.574], [7.393, 7.787, 21.749], [7.396, 2.542, 21.758], [0.292, 8.647, 17.96], [5.661, 1.257, 19.66], [3.614, 5.053, 19.444], [5.647, 2.216, 23.574], [2.145, 10.278, 23.501], [3.81, 3.722, 17.99], [9.101, 9.176, 19.962], [3.889, 10.312, 21.547], [0.556, 3.962, 13.761], [6.588, 10.101, 11.596], [7.426, 4.735, 16.198], [7.124, 1.136, 17.594], [7.433, 10.15, 15.964], [5.563, 9.209, 16.244], [-0.017, 4.584, 15.722], [2.11, 9.096, 19.936], [0.302, 3.185, 17.277], [1.457, 5.805, 16.195], [0.368, 5.042, 19.689], [0.462, 0.069, 15.279], [8.956, 5.767, 16.619], [8.622, 3.352, 15.53], [2.264, 7.809, 18.256], [1.935, 8.932, 12.103], [6.715, 1.205, 10.854], [6.483, 2.736, 12.002], [6.097, 3.267, 16.137], [9.899, 5.033, 12.796]]}, "run_times": ["melt and quench of 2 cells with the learned potential PET-MAD, 64 runs (164 atoms): 2,582 to 6,351 s each on 4 vCPUs (AMD EPYC, Intel Xeon).", "r²SCAN relaxation, 127 runs (164 atoms): 113 to 1,102 s each on 16 vCPUs (AMD EPYC, Intel Xeon).", "HSE06 single point, 4 runs (164 atoms): 692 to 893 s each on 16 vCPUs (AMD EPYC, Intel Xeon)."]}